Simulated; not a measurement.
{"material": "amorphous B₀.₈Al₀.₂O₁.₅ on monolayer WS₂", "family": "amorphous insulators on monolayer channels", "design": {"channel": "WS2", "host": "B", "guest": "Al", "share": 0.2, "nitrogen": 0}, "what": "one periodic stack of amorphous B₀.₈Al₀.₂O₁.₅ and monolayer WS₂, with two interfaces", "formula": "Al11W12B45H8O88S24", "method": "A stack is periodic, with one perfect trigonal prismatic sheet of 12 formula units between the two faces of a film of the insulator. The film was melted and quenched alone by the learned potential PET-MAD, with every mass set to 25 u, and four hydrogens on each face, which extra anions balance (two H₂O in an oxide). Restraints kept it within 21 Å, the anions apart, and each hydrogen on an anion near its face. That potential, with D3's dispersion, laid the sheet on the film and set the stack's height. Then r²SCAN+rVV10 relaxed its atoms for up to about eight steps at Γ, and r²SCAN at one other k-point lined up the sheet and the film's middle by the potentials at their atoms. The insulator's edges are medians over 6 cells of the glass alone, which PET-MAD quenched and r²SCAN relaxed. They are from PBE0 with 1/ε∞ of exact exchange, in one snapshot of PET-MAD's zero-point and 300 K vibrations. The sheet is cut from the 2H crystal, as r²SCAN+rVV10 relaxes that. Its edges are the free sheet's in HSE06, each moved as spin–orbit coupling moves r²SCAN's. The code is our DFT code, but for the crystal, the spin–orbit shifts and the glass's ε∞, which are VASP's.", "check_against_measurements": {"summary": "This method failed its check, against 20 barriers for holes by photoemission on MoS₂ and WS₂ of one or more layers. A change of insulator was 1.31 eV off (root mean square), where 0.5 was allowed and predicting no change gives 1.28. The values were 1.0 eV off, and the worst, one each of TiO₂ and ZnO, 2.5 eV. Three changes of channel on silica were 0.95 eV off, against 0.57. Six conduction edges by internal photoemission were from 0.4 eV too low to 1.4 eV too high. These figures are from before hydrogen was tethered to the anions in the melt. The channel's gap, which the barrier for electrons subtracts, is unchecked, as are the density, the permittivity and the bonds.", "properties": {}}, "caveats": ["The barriers rest on the dipoles of the film's faces, which the potential and the assumed amount of hydrogen set, and the standard errors leave that out. The potential feels no long-range field, and nothing keeps a film unpolarised. So a stack's barriers are for the film's middle, between faces whose own can differ by 2 eV. An insulator that is grown on a sheet may meet it quite differently, and its screening of the sheet's gap isn't included.", "A stack has a gap if r²SCAN gives it over 0.3 eV at its one k-point. The others are averaged in, and the mean is unsound if they are the majority.", "By our own rule, a cell is partly crystallised if its cations' strongest Bragg peak is over half a perfect crystal's. Glassy ones have 0.15 to 0.4 of it, and some lie between.", "The hybrid's gaps of these glasses can miss those of real films by about 2 eV either way. Silica's is 9.9 eV against a measured 8.9 (Afanas'ev and Stesmans, 2000).", "The quick quench leaves defects in some films, such as molecules of water, or silicon with under four anions."], "this_stack": {"electron_barrier_ev": 3.75, "hole_barrier_ev": 3.476, "r2scan_gap_at_one_k_point_ev": 2.448}, "mean_of_all_stacks": {"electron_barrier_ev": 3.099, "hole_barrier_ev": 4.127, "percent_with_a_gap": 100.0}, "partly_crystallised": false, "strongest_bragg_peak_of_the_cations": 0.212, "closest_pair_across_without_hydrogen": {"atoms": "S–O", "angstrom": 3.03}, "hydrogens_on_no_anion": 0, "quench_ps": 14.7, "structure_from_learned_potential": {"lattice_angstrom": [[10.97, 0.0, 0.0], [-5.485, 9.5, 0.0], [0.0, 0.0, 27.868]], "sites_fractional": [["W", 0.1659, 0.6664, 0.0507], ["S", 0.8319, 0.3324, 0.9954], ["S", 0.8318, 0.3334, 0.1076], ["W", 0.3333, 0.9988, 0.052], ["S", 0.9981, 0.6668, 0.9951], ["S", 0.9997, 0.665, 0.1072], ["W", 0.1652, 0.1677, 0.0525], ["S", 0.8321, 0.8334, 0.9956], ["S", 0.8302, 0.8318, 0.1082], ["W", 0.3327, 0.4991, 0.0511], ["S", 0.9991, 0.1654, 0.9959], ["S", 0.9982, 0.1666, 0.1084], ["W", 0.4988, 0.8324, 0.0512], ["S", 0.1655, 0.4985, 0.9951], ["S", 0.1664, 0.5005, 0.1071], ["W", 0.4991, 0.3321, 0.0515], ["S", 0.1638, 0.9998, 0.9984], ["S", 0.1662, 0.9997, 0.1082], ["W", 0.6651, 0.666, 0.0513], ["S", 0.332, 0.3315, 0.9957], ["S", 0.3339, 0.334, 0.1077], ["W", 0.8314, 0.9992, 0.052], ["S", 0.4989, 0.666, 0.9949], ["S", 0.4978, 0.6652, 0.1071], ["W", 0.6651, 0.1653, 0.0514], ["S", 0.3329, 0.8338, 0.9949], ["S", 0.3318, 0.8313, 0.1072], ["W", 0.8318, 0.4994, 0.0513], ["S", 0.4977, 0.1652, 0.9953], ["S", 0.4995, 0.1657, 0.1075], ["W", 0.9965, 0.8312, 0.0524], ["S", 0.6648, 0.4988, 0.9952], ["S", 0.6657, 0.4998, 0.1074], ["W", 0.9985, 0.3322, 0.0516], ["S", 0.6657, 0.9995, 0.9954], ["S", 0.6637, 0.9989, 0.1077], ["Al", 0.8402, 0.7876, 0.6825], ["O", 0.4332, 0.0239, 0.6872], ["B", 0.9697, 0.2831, 0.263], ["O", 0.7767, 0.7838, 0.4794], ["B", 0.8037, 0.4523, 0.3889], ["O", 0.0473, 0.2982, 0.303], ["B", 0.4893, 0.981, 0.5849], ["O", 0.8829, 0.6402, 0.2114], ["B", 0.7179, 0.4796, 0.5617], ["O", 0.7039, 0.8071, 0.5558], ["O", 0.485, 0.7001, 0.8076], ["O", 0.0827, 0.0997, 0.307], ["O", 0.472, 0.9312, 0.5379], ["B", 0.6346, 0.9889, 0.8621], ["O", 0.841, 0.2553, 0.7756], ["B", 0.9734, 0.9989, 0.28], ["O", 0.9302, 0.5525, 0.3635], ["O", 0.2244, 0.1078, 0.7238], ["O", 0.1005, 0.5553, 0.4209], ["B", 0.3138, 0.3053, 0.3849], ["B", 0.2865, 0.1354, 0.8792], ["Al", 0.0267, 0.7904, 0.234], ["O", 0.8971, 0.0359, 0.7631], ["O", 0.4195, 0.8018, 0.7453], ["B", 0.1262, 0.6145, 0.7789], ["B", 0.4906, 0.6268, 0.3161], ["B", 0.8828, 0.398, 0.7649], ["O", 0.3004, 0.9359, 0.7976], ["O", 0.8232, 0.8436, 0.8584], ["O", 0.3976, 0.186, 0.8493], ["O", 0.2049, 0.2974, 0.3583], ["O", 0.6217, 0.6498, 0.3183], ["O", 0.6829, 0.4455, 0.3748], ["B", 0.6995, 0.8248, 0.5076], ["Al", 0.59, 0.0899, 0.4063], ["O", 0.5281, 0.0266, 0.4635], ["O", 0.9368, 0.771, 0.4286], ["B", 0.7678, 0.039, 0.2716], ["O", 0.8365, 0.1749, 0.255], ["O", 0.8357, 0.2816, 0.5829], ["O", 0.4405, 0.3481, 0.3629], ["B", 0.7312, 0.6966, 0.3509], ["B", 0.6885, 0.7953, 0.8714], ["O", 0.9952, 0.9244, 0.247], ["B", 0.3853, 0.7124, 0.7819], ["O", 0.6314, 0.8857, 0.4868], ["O", 0.2293, 0.4165, 0.5616], ["B", 0.1642, 0.8598, 0.7889], ["B", 0.857, 0.2734, 0.4233], ["O", 0.7416, 0.8617, 0.7061], ["O", 0.2355, 0.9958, 0.8974], ["O", 0.4478, 0.2431, 0.2065], ["O", 0.3528, 0.4771, 0.8483], ["O", 0.791, 0.4357, 0.7516], ["B", 0.1103, 0.2289, 0.3232], ["B", 0.1721, 0.7503, 0.3114], ["O", 0.4048, 0.3562, 0.5524], ["O", 0.7151, 0.7297, 0.3967], ["O", 0.6232, 0.9681, 0.2685], ["O", 0.028, 0.2944, 0.8589], ["O", 0.1067, 0.0654, 0.4463], ["B", 0.5482, 0.3248, 0.3765], ["Al", 0.9373, 0.177, 0.808], ["O", 0.1932, 0.8441, 0.2116], ["O", 0.2893, 0.3906, 0.2184], ["O", 0.0245, 0.7587, 0.8767], ["B", 0.3021, 0.8537, 0.2365], ["O", 0.0425, 0.7178, 0.2928], ["O", 0.4025, 0.151, 0.5233], ["O", 0.5277, 0.476, 0.2372], ["B", 0.4048, 0.4741, 0.2453], ["O", 0.2118, 0.971, 0.6532], ["O", 0.066, 0.9085, 0.7979], ["O", 0.0304, 0.3876, 0.2291], ["O", 0.0247, 0.4783, 0.7704], ["B", 0.5532, 0.3731, 0.2195], ["O", 0.649, 0.8908, 0.8869], ["O", 0.2191, 0.8869, 0.476], ["O", 0.5799, 0.7999, 0.2066], ["O", 0.8092, 0.7606, 0.6223], ["O", 0.741, 0.0738, 0.8268], ["B", 0.7754, 0.9674, 0.7348], ["B", 0.1974, 0.1955, 0.4627], ["O", 0.0115, 0.9291, 0.7006], ["B", 0.7038, 0.1236, 0.7814], ["O", 0.0965, 0.7215, 0.7738], ["O", 0.7693, 0.1488, 0.404], ["Al", 0.074, 0.0525, 0.7597], ["O", 0.5708, 0.1154, 0.7797], ["O", 0.1128, 0.202, 0.7992], ["B", 0.2766, 0.3356, 0.5398], ["B", 0.4719, 0.282, 0.5415], ["B", 0.8993, 0.6274, 0.3158], ["O", 0.0526, 0.4819, 0.5645], ["O", 0.304, 0.2924, 0.4334], ["B", 0.0805, 0.4508, 0.4528], ["O", 0.1636, 0.4883, 0.4914], ["O", 0.5279, 0.1977, 0.3867], ["Al", 0.911, 0.7725, 0.8294], ["O", 0.6905, 0.5867, 0.5615], ["Al", 0.4459, 0.0689, 0.8281], ["O", 0.5038, 0.9345, 0.3707], ["O", 0.8077, 0.6375, 0.7135], ["B", 0.9105, 0.4205, 0.5711], ["O", 0.8559, 0.717, 0.3337], ["O", 0.8362, 0.9731, 0.2876], ["B", 0.8096, 0.7634, 0.4344], ["B", 0.8053, 0.5722, 0.7538], ["O", 0.3958, 0.5554, 0.2815], ["O", 0.3666, 0.9332, 0.6085], ["O", 0.9851, 0.3124, 0.4429], ["B", 0.4684, 0.6041, 0.8433], ["B", 0.7399, 0.7191, 0.5808], ["B", 0.5439, 0.8854, 0.231], ["B", 0.1445, 0.457, 0.5399], ["B", 0.6001, 0.9891, 0.5026], ["O", 0.292, 0.8227, 0.286], ["O", 0.6177, 0.0809, 0.6008], ["B", 0.7231, 0.1602, 0.5676], ["O", 0.6896, 0.4052, 0.2156], ["Al", 0.2071, 0.3131, 0.849], ["O", 0.6143, 0.3437, 0.5511], ["O", 0.4263, 0.8858, 0.2153], ["B", 0.1557, 0.0058, 0.6905], ["B", 0.3406, 0.9798, 0.6511], ["B", 0.4712, 0.8122, 0.3607], ["O", 0.8115, 0.6211, 0.7993], ["O", 0.4411, 0.6872, 0.3509], ["O", 0.2476, 0.6288, 0.7959], ["O", 0.5264, 0.0099, 0.8684], ["O", 0.5867, 0.6537, 0.8723], ["O", 0.2184, 0.2038, 0.8917], ["Al", 0.3801, 0.9969, 0.4996], ["B", 0.0696, 0.6021, 0.3818], ["Al", 0.5017, 0.9762, 0.7322], ["O", 0.178, 0.7051, 0.3562], ["O", 0.7165, 0.1132, 0.5222], ["O", 0.188, 0.2337, 0.5083], ["O", 0.8138, 0.5148, 0.286], ["B", 0.7974, 0.5246, 0.2374], ["O", 0.8148, 0.3761, 0.424], ["O", 0.8531, 0.5055, 0.5679], ["O", 0.6889, 0.0286, 0.7403], ["Al", 0.0847, 0.9028, 0.4553], ["H", 0.3569, 0.237, 0.207], ["H", 0.9709, 0.3694, 0.2014], ["H", 0.2084, 0.4026, 0.2238], ["H", 0.6603, 0.7977, 0.2194], ["H", 0.1129, 0.8549, 0.8837], ["H", 0.9913, 0.7101, 0.9071], ["H", 0.1979, 0.9938, 0.9294], ["H", 0.9927, 0.3278, 0.884]]}, "structure_after_r2scan": {"lattice_angstrom": [[10.97, 0.0, 0.0], [-5.485, 9.5, 0.0], [0.0, 0.0, 27.868]], "sites_fractional": [["W", 0.111, 0.6232, 0.0521], ["S", 0.7771, 0.2893, 0.996], ["S", 0.7765, 0.2898, 0.1088], ["W", 0.2778, 0.9556, 0.0532], ["S", 0.9434, 0.6233, 0.996], ["S", 0.9437, 0.6211, 0.1085], ["W", 0.1105, 0.1244, 0.0535], ["S", 0.7772, 0.7898, 0.9962], ["S", 0.7764, 0.7891, 0.1091], ["W", 0.2779, 0.4564, 0.0527], ["S", 0.9445, 0.1233, 0.9965], ["S", 0.943, 0.1233, 0.1095], ["W", 0.4438, 0.7895, 0.0523], ["S", 0.1108, 0.4556, 0.9962], ["S", 0.1105, 0.4567, 0.1087], ["W", 0.4432, 0.2889, 0.0527], ["S", 0.1095, 0.9567, 0.9986], ["S", 0.11, 0.9554, 0.1096], ["W", 0.6102, 0.6232, 0.0524], ["S", 0.2767, 0.2893, 0.9965], ["S", 0.278, 0.2903, 0.1094], ["W", 0.7775, 0.9565, 0.0527], ["S", 0.4435, 0.6228, 0.996], ["S", 0.4443, 0.6236, 0.1089], ["W", 0.6101, 0.123, 0.0524], ["S", 0.2777, 0.7902, 0.9959], ["S", 0.2773, 0.7882, 0.1089], ["W", 0.7766, 0.4559, 0.0523], ["S", 0.4427, 0.1221, 0.9962], ["S", 0.444, 0.1225, 0.1091], ["W", 0.9422, 0.7882, 0.0532], ["S", 0.6095, 0.4558, 0.9961], ["S", 0.6103, 0.4568, 0.1085], ["W", 0.9433, 0.2894, 0.0526], ["S", 0.611, 0.9567, 0.9961], ["S", 0.6106, 0.9568, 0.1085], ["Al", 0.7985, 0.7297, 0.6781], ["O", 0.3807, 0.9391, 0.6829], ["B", 0.0347, 0.3692, 0.2695], ["O", 0.8254, 0.8602, 0.476], ["B", 0.8581, 0.5196, 0.3917], ["O", 0.1138, 0.3853, 0.3093], ["B", 0.4863, 0.012, 0.5824], ["O", 0.9508, 0.7191, 0.2165], ["B", 0.7687, 0.5135, 0.5475], ["O", 0.7188, 0.8223, 0.5516], ["O", 0.4251, 0.619, 0.8073], ["O", 0.1382, 0.1797, 0.3061], ["O", 0.4933, 0.983, 0.534], ["B", 0.5774, 0.9178, 0.8591], ["O", 0.7823, 0.1841, 0.7724], ["B", 0.0537, 0.0794, 0.273], ["O", 0.9871, 0.6198, 0.3679], ["O", 0.1782, 0.0461, 0.7233], ["O", 0.1447, 0.6342, 0.4323], ["B", 0.3709, 0.3657, 0.3876], ["B", 0.2189, 0.0528, 0.8774], ["Al", 0.1059, 0.8596, 0.237], ["O", 0.844, 0.9683, 0.7603], ["O", 0.3623, 0.7224, 0.7451], ["B", 0.0688, 0.5422, 0.779], ["B", 0.5497, 0.6825, 0.3166], ["B", 0.8273, 0.3271, 0.7611], ["O", 0.245, 0.8646, 0.7924], ["O", 0.7617, 0.771, 0.8527], ["O", 0.3297, 0.1049, 0.8473], ["O", 0.2584, 0.358, 0.3638], ["O", 0.6848, 0.7152, 0.3153], ["O", 0.7381, 0.5114, 0.3759], ["B", 0.7337, 0.8743, 0.5061], ["Al", 0.6555, 0.1565, 0.407], ["O", 0.5904, 0.1032, 0.4647], ["O", 0.9886, 0.8433, 0.4276], ["B", 0.841, 0.1138, 0.2622], ["O", 0.9041, 0.2569, 0.2615], ["O", 0.8277, 0.3101, 0.6003], ["O", 0.4949, 0.4067, 0.3639], ["B", 0.792, 0.7636, 0.3488], ["B", 0.6292, 0.7228, 0.8685], ["O", 0.1055, 0.0123, 0.2479], ["B", 0.3266, 0.6348, 0.7824], ["O", 0.6671, 0.9422, 0.4895], ["O", 0.2925, 0.4948, 0.5646], ["B", 0.1076, 0.7881, 0.7858], ["B", 0.9154, 0.3456, 0.4281], ["O", 0.6915, 0.79, 0.7042], ["O", 0.1688, 0.9131, 0.8959], ["O", 0.5329, 0.286, 0.2097], ["O", 0.2944, 0.3998, 0.8505], ["O", 0.7412, 0.3694, 0.745], ["B", 0.1685, 0.3049, 0.3263], ["B", 0.2349, 0.7992, 0.3157], ["O", 0.4607, 0.4242, 0.5497], ["O", 0.7692, 0.798, 0.3937], ["O", 0.6978, 0.0413, 0.2559], ["O", 0.9686, 0.22, 0.8576], ["O", 0.1523, 0.1374, 0.4507], ["B", 0.6056, 0.3868, 0.3761], ["Al", 0.881, 0.1073, 0.8057], ["O", 0.265, 0.8871, 0.2153], ["O", 0.3448, 0.4444, 0.2202], ["O", 0.9551, 0.6796, 0.8719], ["B", 0.3662, 0.8802, 0.2397], ["O", 0.1105, 0.7825, 0.2972], ["O", 0.4263, 0.2065, 0.518], ["O", 0.574, 0.5029, 0.2461], ["B", 0.4573, 0.514, 0.2499], ["O", 0.171, 0.9213, 0.65], ["O", 0.0115, 0.839, 0.7948], ["O", 0.0929, 0.4763, 0.2365], ["O", 0.968, 0.4057, 0.7703], ["B", 0.6204, 0.4218, 0.2236], ["O", 0.5896, 0.8184, 0.8839], ["O", 0.2805, 0.9612, 0.4598], ["O", 0.6603, 0.8335, 0.2134], ["O", 0.7811, 0.7254, 0.6172], ["O", 0.6844, 0.0027, 0.824], ["B", 0.7215, 0.8958, 0.7326], ["B", 0.2515, 0.267, 0.4651], ["O", 0.9671, 0.8704, 0.6981], ["B", 0.6464, 0.0504, 0.7784], ["O", 0.0388, 0.6485, 0.7722], ["O", 0.8363, 0.2208, 0.4074], ["Al", 0.0226, 0.9867, 0.7573], ["O", 0.5124, 0.0409, 0.7765], ["O", 0.0576, 0.1331, 0.7973], ["B", 0.3336, 0.4135, 0.5401], ["B", 0.511, 0.3367, 0.5357], ["B", 0.9641, 0.6949, 0.3178], ["O", 0.0639, 0.4545, 0.5797], ["O", 0.3665, 0.3502, 0.436], ["B", 0.1206, 0.5297, 0.4647], ["O", 0.1839, 0.5689, 0.5074], ["O", 0.591, 0.2605, 0.3847], ["Al", 0.8506, 0.7019, 0.8234], ["O", 0.7616, 0.6321, 0.5394], ["Al", 0.3868, 0.996, 0.8247], ["O", 0.577, 0.9975, 0.3722], ["O", 0.7699, 0.5733, 0.7039], ["B", 0.9281, 0.4288, 0.5777], ["O", 0.9193, 0.7857, 0.3335], ["O", 0.9131, 0.0428, 0.2663], ["B", 0.8608, 0.835, 0.4325], ["B", 0.757, 0.5072, 0.7453], ["O", 0.4488, 0.5973, 0.2858], ["O", 0.3539, 0.9555, 0.5995], ["O", 0.0398, 0.3904, 0.4515], ["B", 0.4097, 0.5264, 0.8442], ["B", 0.7554, 0.7272, 0.5706], ["B", 0.6148, 0.9207, 0.2299], ["B", 0.1773, 0.5038, 0.5504], ["B", 0.6376, 0.0453, 0.5063], ["O", 0.3552, 0.8564, 0.29], ["O", 0.606, 0.1043, 0.6058], ["B", 0.7268, 0.1903, 0.5793], ["O", 0.7612, 0.4813, 0.2158], ["Al", 0.1469, 0.237, 0.8491], ["O", 0.6528, 0.3822, 0.5417], ["O", 0.4806, 0.887, 0.2184], ["B", 0.1123, 0.9483, 0.6886], ["B", 0.3046, 0.9413, 0.646], ["B", 0.5391, 0.8737, 0.3618], ["O", 0.7531, 0.5572, 0.7898], ["O", 0.5049, 0.7483, 0.3508], ["O", 0.1891, 0.5578, 0.7978], ["O", 0.4695, 0.9399, 0.865], ["O", 0.5297, 0.5807, 0.8726], ["O", 0.1505, 0.1204, 0.8906], ["Al", 0.4276, 0.0646, 0.492], ["B", 0.1234, 0.6692, 0.3889], ["Al", 0.441, 0.8956, 0.7311], ["O", 0.2366, 0.7569, 0.3615], ["O", 0.7446, 0.1555, 0.5341], ["O", 0.2392, 0.3207, 0.5076], ["O", 0.8805, 0.5809, 0.2882], ["B", 0.8648, 0.5977, 0.2398], ["O", 0.8644, 0.4417, 0.4272], ["O", 0.8972, 0.523, 0.5567], ["O", 0.631, 0.9523, 0.7382], ["Al", 0.14, 0.9782, 0.4497], ["H", 0.4346, 0.256, 0.2134], ["H", 0.0326, 0.4582, 0.209], ["H", 0.2741, 0.472, 0.2247], ["H", 0.7538, 0.8592, 0.2242], ["H", 0.0444, 0.7734, 0.8806], ["H", 0.9131, 0.6314, 0.9017], ["H", 0.1327, 0.913, 0.9279], ["H", 0.9311, 0.2453, 0.8844]]}, "definitions": "The barrier for holes is the channel's valence edge less the insulator's, and that for electrons is the insulator's conduction edge less the channel's. By our own rule, the glass's valence edge passes over one filled level for every 20 anions, which in oxides usually puts it 0.2 to 0.7 eV under the highest, and with nitrogen can put it further. Its conduction edge passes over up to as many empty levels that are spread over fewer than ten atoms.", "run_times": ["r²SCAN and HSE06 on the channel in our DFT code, 2 runs (3 to 12 atoms): 22 to 28 s each on 16 vCPUs (AMD EPYC, Intel Xeon).", "melt, quench and vibrations of the glass with PET-MAD, 6 runs (125 atoms): 2,141 to 2,921 s each on 4 vCPUs (AMD EPYC).", "r²SCAN relaxation of the glass in our DFT code, 6 runs (125 atoms): 354 to 1,582 s each on 16 vCPUs (AMD EPYC, Intel Xeon).", "levels of the glass in our DFT code, once with HSE06 and twice with dielectric-dependent PBE0, 6 runs (125 atoms): 179 to 398 s each on 16 vCPUs (AMD EPYC, Intel Xeon).", "melt and quench of the film with PET-MAD, 16 runs (152 atoms): 2,791 to 3,656 s each on 4 vCPUs (AMD EPYC).", "relaxation of the sheet on the film with PET-MAD and D3, 16 runs (188 atoms): 478 to 703 s each on 4 vCPUs (AMD EPYC).", "r²SCAN+rVV10 relaxation of the stack in our DFT code, 16 runs (188 atoms): 52 to 246 s each on 16 vCPUs (AMD EPYC, Intel Xeon)."]}